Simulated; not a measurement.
{"formula": "Cs3AgMg2Br8", "space_group": "P-3m1", "property": "electric field gradients and quadrupole couplings", "method": {"name": "r²SCAN+rVV10", "program": "dft", "known_error": "In our tests on 74 crystals, 83 quadrupole couplings of various elements lay typically 10% from the measured ones, and within 25% four times in five, though small ones can be far off."}, "notes": ["The gradients are for atoms at rest. Vzz is the tensor's principal value of largest size. A coupling is the size of eQVzz/h, for the isotope's tabulated quadrupole moment Q (Stone, IAEA, INDC(NDS)-0833, 2021). A site's number counts its element's sites in the structure's order.", "The remaining notes are on the crystal's structure and ground state.", "r²SCAN+rVV10 puts Cu's and Ag's filled d levels too high, so such a compound's gap is typically 1 to 2 eV too narrow, and can close."], "values": {"sites": {"Cs1": {"Vzz_1e21_V_per_m2": -4.81, "asymmetry": 0.0, "isotope": "133Cs", "quadrupole_coupling_size_MHz": 0.399, "highest_NQR_line_MHz": 0.085}, "Cs2": {"Vzz_1e21_V_per_m2": -2.62, "asymmetry": 0.0, "isotope": "133Cs", "quadrupole_coupling_size_MHz": 0.217, "highest_NQR_line_MHz": 0.046}, "Ag": {"Vzz_1e21_V_per_m2": -1.74, "asymmetry": 0.0}, "Mg": {"Vzz_1e21_V_per_m2": -1.13, "asymmetry": 0.0, "isotope": "25Mg", "quadrupole_coupling_size_MHz": 5.46, "highest_NQR_line_MHz": 1.64}, "Br1": {"Vzz_1e21_V_per_m2": 12.9, "asymmetry": 0.0, "Vzz_axis": "along c (towards a neighbouring Mg)", "isotope": "79Br", "quadrupole_coupling_size_MHz": 96.3, "highest_NQR_line_MHz": 48.1}, "Br2": {"Vzz_1e21_V_per_m2": 16.3, "asymmetry": 0.05, "Vzz_axis": "at 13° to its shortest bond (to Mg)", "isotope": "79Br", "quadrupole_coupling_size_MHz": 122, "highest_NQR_line_MHz": 61.0}}}, "structure": {"cell": {"a": 7.634, "c": 9.975}, "sites": [["Cs", "1a", 0, 0, 0], ["Cs", "2d", "1/3", "2/3", 0.3815], ["Ag", "1b", 0, 0, 0.5], ["Mg", "2d", "1/3", "2/3", 0.7929], ["Br", "2d", "1/3", "2/3", 0.0364], ["Br", "6i", 0.163, 0.837, 0.6854]], "relaxed_in": "r²SCAN+rVV10", "starting_structure": "a calculated one from the Alexandria database"}, "ground_state": {"method": "r²SCAN+rVV10", "program": "dft", "energy_above_hull_meV_per_atom": 59, "magnetic_order": "none"}, "notes_on_the_results": {"notes": ["By Löwdin's projections, Br1's p orbital along the axis of Vzz holds 1.80 electrons, and the two across it 1.93 each on average; Br2's p orbital along the axis of Vzz holds 1.82 electrons, and the two across it 1.88 each on average. These counts move charge from anions to cations, so they compare only between sites with like neighbours, and to about 0.03 electron. In our tests an imbalance of under 0.2 electron followed the gradient poorly."]}, "run_times": {"this_property": ["r²SCAN+rVV10 single point with electric field gradients (14 atoms, 100 k-points): 29 s on 4 vCPUs (Intel Xeon).", "r²SCAN+rVV10 single point (14 atoms, 100 k-points): 41 s on 4 vCPUs (Intel Xeon).", "Together these used 4.7 vCPU-minutes."]}}